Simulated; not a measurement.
{"formula": "NiO", "space_group": "Fm-3m", "property": "relaxed structure and ground state", "method": {"name": "BLYP", "program": "dft", "in_general": "The crystal is relaxed with density functional theory in a plane-wave PAW code, using BLYP, a GGA functional, with spin. DFT starts from a learned potential's guess (PET-MAD or PET-OMat) where that lies near the starting structure, and from the starting structure too where the guess goes far. A few collinear magnetic orders are tried wherever a moment survives, and the relaxation keeps the starting symmetry unless such an order lowers it. All this is at 0 K, for perfectly ordered crystals, without zero-point energy, spin–orbit coupling, a Hubbard U or long-range dispersion forces."}, "values": {"volume_Å3_per_atom": 9.61, "density_g_per_cm3": 6.45, "formation_energy_eV_per_atom": -0.728, "band_gap_eV": 0.96, "least_direct_gap_eV": 1.15, "magnetic_order": "antiferromagnetic", "net_spin_moment_μB_per_formula_unit": 0.0, "largest_atomic_spin_moment_μB": 1.38}, "structure": {"cell": {"a": 4.252}, "sites": [["Ni", "4a", 0, 0, 0], ["O", "4b", 0.5, 0.5, 0.5]], "relaxed_in": "BLYP", "starting_structure": "a measured one from the Crystallography Open Database", "before_relaxation": {"space_group": "Fm-3m", "cell": {"a": 4.177}, "sites": [["Ni", "4a", 0, 0, 0], ["O", "4b", 0.5, 0.5, 0.5]]}}, "measured": ["Measured at an unlisted temperature: a = 4.177 Å (Malingowski et al., Inorganic Chemistry, 2012; COD 4329325). The relaxed volume is 5.5% larger."], "notes_on_the_results": {"notes": ["Relaxed NiO: space group Fm-3m, 2 atoms in the primitive cell, 9.61 Å³ per atom, 6.45 g/cm³", "Neighbours: Ni has 6 O at 2.13 Å [NiO₆ octahedron]. O has 6 Ni at 2.13 Å. The shortest Ni–Ni distance is 3.01 Å.", "Formation energy: −0.728 eV per atom, from ferromagnetic fcc Ni (space group Fm-3m) and O₂ molecules.", "Magnetism: antiferromagnetic, with no net moment. Spins are opposed in half of the Ni–Ni pairs at 3.01 Å and in all at 4.25 Å. The spins form alternating (111) layers, 2.5 Å apart. The pairs that O bridges at over 140° are Ni–O–Ni at 4.25 Å (180°), all opposed. The moments within atomic spheres, whose radii are about 0.4 of each atom's shortest bond and so grow with it, are Ni ±1.38 μB.", "This is the lowest state found from six collinear starts. On the structure relaxed from parallel spins, rougher runs with fewer k-points give the states these energies in meV per Ni, by the share of Ni–Ni pairs that are opposed: this order (half at 3.03 Å and all at 4.28 Å), −245; 1/3 at 3.03 Å and 1/3 at 4.28 Å, −83; 2/3 at 3.03 Å and 1/3 at 4.28 Å, −65; parallel, 0. With each relaxed and with the full k-points, this state lies 250 meV per Ni below parallel spins. The list leaves out further states, from +36 up. In the list, the states at −83, −65 and 0 are metals.", "This order strains the crystal by up to 0.3%, which is averaged out in the structure above.", "Band gap (BLYP): 0.96 eV, indirect. The least direct gap is 1.15 eV. That is in the zone of the magnetic cell, which is twice as large as the crystal's primitive cell and folds its bands."]}, "run_times": {"this_calculation": ["BLYP single point, 10 runs: from 1 s (2 atoms, 10×10×10 k-mesh, light settings) to 7 s (8 atoms, 256 k-points, spin-polarised, light settings) on 4 vCPUs (Intel Xeon), summing to 33 s.", "BLYP relaxation, 3 runs (spin-polarised): from 17 s (4 atoms, 500 k-points, 5 steps) to 23 s (2 atoms, 17×17×17 k-mesh, 7 steps) on 4 vCPUs (Intel Xeon), summing to 59 s.", "BLYP single point with band energies, 3 runs (4 atoms, 864 k-points, spin-polarised): from 3 s (bands at 43 k-points) to 8 s (bands at 302 k-points) on 4 vCPUs (Intel Xeon), summing to 15 s.", "Together these used 7.1 vCPU-minutes."]}}